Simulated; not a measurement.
{"formula": "LaNiGe3", "space_group": "Cmmm", "property": "electric field gradients and quadrupole couplings", "method": {"name": "r²SCAN", "program": "our DFT code", "known_error": "In our tests on 74 crystals, 83 quadrupole couplings of various elements lay typically 10% from the measured ones, and within 25% four times in five, though small ones can be far off."}, "notes": ["The gradients are for atoms at rest. Vzz is the tensor's principal value of largest size. A coupling is the size of eQVzz/h, for the isotope's tabulated quadrupole moment Q (Stone, IAEA, INDC(NDS)-0833, 2021). A site's number counts its element's sites in the structure's order.", "The gradient at Ni is less sure than the known error says. In our repeats of gradients over 0.3 × 10²¹ V/m² that passed our other checks, our DFT code's and VASP's sizes differed by over a quarter at 17 of 48 sites of Ni and 12 of 44 of Ir, against 4% of all others.", "The remaining notes are on the crystal's structure and ground state.", "Another structure of this formula, one from the Materials Project in space group I4mm, lies 7 meV per atom below the crystal."], "caution": "Some of these results are doubtful; see the notes after them.", "values": {"sites": {"La": {"Vzz_1e21_V_per_m2": -2.59, "asymmetry": 0.13, "Vzz_axis": "along a", "isotope": "139La", "quadrupole_coupling_size_MHz": 12.9, "highest_NQR_line_MHz": 2.76}, "Ni": {"Vzz_1e21_V_per_m2": -4.61, "asymmetry": 0.07, "isotope": "61Ni", "quadrupole_coupling_size_MHz": 18.1, "highest_NQR_line_MHz": 9.05}, "Ge1": {"Vzz_1e21_V_per_m2": 11.0, "asymmetry": 0.63, "isotope": "73Ge", "quadrupole_coupling_size_MHz": 52.0, "highest_NQR_line_MHz": 8.37}, "Ge2": {"Vzz_1e21_V_per_m2": 12.9, "asymmetry": 0.37, "isotope": "73Ge", "quadrupole_coupling_size_MHz": 61.4, "highest_NQR_line_MHz": 10.1}, "Ge3": {"Vzz_1e21_V_per_m2": 9.32, "asymmetry": 0.53, "isotope": "73Ge", "quadrupole_coupling_size_MHz": 44.2, "highest_NQR_line_MHz": 7.2}}}, "structure": {"cell": {"a": 4.175, "b": 21.932, "c": 4.233}, "sites": [["La", "4i", 0, 0.1676, 0], ["Ni", "4j", 0, 0.3928, 0.5], ["Ge", "4i", 0, 0.444, 0], ["Ge", "4j", 0, 0.0561, 0.5], ["Ge", "4j", 0, 0.2842, 0.5]], "relaxed_in": "r²SCAN", "starting_structure": "a calculated one from the Alexandria database"}, "ground_state": {"method": "r²SCAN", "program": "our DFT code", "energy_above_hull_meV_per_atom": 19, "magnetic_order": "none"}, "notes_on_the_results": {"notes": ["At Ni, Ge1, Ge2 and Ge3, a coarser mesh of k-points may change the gradient by up to a quarter, or by 0.04 × 10²¹ V/m² where it is small."]}, "run_times": {"this_property": ["Our DFT code, r²SCAN single point with electric field gradients, 2 runs (10 atoms): 16 s (900 k-points) and 30 s (2,160 k-points) on 16 vCPUs (AMD EPYC)."]}}